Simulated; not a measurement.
{"formula": "KNaGdNbO5", "space_group": "P4/nmm", "property": "magnetic ground state among collinear orders", "method": {"name": "r²SCAN", "program": "dft", "known_error": "On compounds whose moments are Gd's in our tests, it told rightly whether a magnet has a net moment or is an antiferromagnet in 74 of 88, and gave a net moment to 14 of the 68 antiferromagnets. Its competing phases and elements may have used one too. Put on one zero, their energies agreed within 0.13 meV per atom in nine of ten, but about one magnetic run in fifty ended in another state."}, "notes": ["The moments are spins alone, and a site's is that within a sphere whose radius is about 0.4 of its atom's shortest bond.", "In a wide-gap oxide of Ti, V, Nb, Ta, Mo or W, the gap in r²SCAN is typically 0 to 15% below the measured edge of absorption, by our tests."], "caution": "Some of these results are doubtful; see the notes after them.", "values": {"magnetic_order": "ferromagnetic", "kind_of_order_is_decided_in_this_method": false, "net_moment_μB_per_formula_unit": 7.0, "magnetisation_T": 0.62, "site_moments_μB": {"Gd": 6.9}, "list_of_orders": [{"order": "spins opposed in half of the Gd–Gd pairs at 4.00 Å, all at 5.66 Å and all at 8.22 Å", "energy_meV_per_magnetic_atom": -0.1}, {"order": "spins opposed in half of the Gd–Gd pairs at 4.00 Å, all at 5.66 Å and none at 8.22 Å", "energy_meV_per_magnetic_atom": -0.1}, {"order": "spins opposed in half of the Gd–Gd pairs at 4.00 Å, half at 5.66 Å and all at 8.22 Å", "energy_meV_per_magnetic_atom": 0.0}, {"order": "spins opposed in half of the Gd–Gd pairs at 4.00 Å, half at 5.66 Å and none at 8.22 Å", "energy_meV_per_magnetic_atom": 0.0}, {"order": "parallel spins", "energy_meV_per_magnetic_atom": 0}, {"order": "spins opposed in all of the Gd–Gd pairs at 4.00 Å, none at 5.66 Å and none at 8.22 Å", "energy_meV_per_magnetic_atom": 0.1}]}, "structure": {"origin_choice": 2, "cell": {"a": 5.659, "c": 8.219}, "sites": [["K", "2a", 0.75, 0.25, 0], ["Na", "2c", 0.25, 0.25, 0.2415], ["Gd", "2b", 0.75, 0.25, 0.5], ["Nb", "2c", 0.25, 0.25, 0.74], ["O", "2c", 0.25, 0.25, 0.9643], ["O", "8j", 0.0179, 0.0179, 0.6675]], "relaxed_in": "r²SCAN", "starting_structure": "a calculated one from the Materials Project"}, "ground_state": {"method": "r²SCAN", "program": "dft", "energy_above_hull_meV_per_atom": 0}, "notes_on_the_results": {"notes": ["By their coarse meshes of k-points, the list's energies can be several meV off.", "The lowest orders that were compared lie within 1 meV per magnetic atom of each other, so in this method the crystal would order only below about 10 K, if at all, unless other pairs of spins couple more strongly.", "The magnetic order is undecided, since the lowest states are too close to rank with confidence. One of them has opposed spins and no net moment, and the values are for another.", "No state is clearly lower than this one, of those found from eight collinear starts. The list's distances and energies, per Gd, are from rougher runs with fewer k-points, on the structure relaxed from parallel spins. With the full k-points, and relaxed only where that promised a gain, the best other state lies 0.1 meV per Gd lower. That is so slight that parallel spins are shown by convention. The gap depends on the order: in r²SCAN and on the same k-points, another state, with opposed spins and no net moment, has a gap that is 0.31 eV wider. The list leaves out further states, from 0.0 up."]}}